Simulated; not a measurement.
{"property": "capture of carriers at a defect's level", "host": "bixbyite Sc₂O₃", "formula": "Sc2O3", "space_group": "Ia-3", "defect": "Mg on a site of Sc", "symbol": "Mg_Sc", "level": "(0/-1)", "lies_on": "site 1 of Sc's 2 kinds (6 O at a mean 2.12 Å in the crystal)", "method": "Every value is calculated by DFT, and not measured, in our plane-wave PAW DFT code. Each is under its method's name: the screened hybrid HSE06; DD-r²SCAN, which is r²SCAN with a share of 1/ε∞ = 0.235 of unscreened exact exchange; the middle-range hybrid HISS; or plain r²SCAN, whose gap is too narrow. The cell has 160 sites, on r²SCAN's lattice, with one mean-value k-point and smooth cutoffs centred on 510 eV (HSE06 and HISS) and 540 eV (DD-r²SCAN and r²SCAN). Each charge's start came from a search of many sites, shapes and spins in r²SCAN and HSE06, on an earlier build. HSE06 relaxed those starts. To find two states that a downhill path joins, one charge's structure is then given the other charge and relaxed. Each method relaxed both states at those spins, and followed each along the line through the minima, with closed shells kept unpolarised. Lower electronic states were searched for at both minima's structures, and not at the other points. The points take a looser SCF tolerance than the default, which moved a test's energy by under 0.2 meV. Where the carrier leaves its orbital on the defect, the difference of the two curves is extended as a straight line. Levels have Kumagai and Oba's correction (Phys. Rev. B 89, 195205), and count from that method's own band edges. The ions beyond the cell are added, as a second vibration that a point charge displaces, to the relaxation energies, Huang–Rhys factors, light, barriers and cross-sections. Cross-sections follow Alkauskas, Yan and Van de Walle (Phys. Rev. B 90, 075202), on each method's anharmonic curves. All take HSE06's electron–phonon coupling with the bands within 26 meV of the edge, uncorrected for the cell's charge, and a point charge's Sommerfeld factor at HSE06's harmonic mean mass. That analysis is by our own code. There is no spin–orbit coupling, dispersion term, vibrational entropy or narrowing of the gap by vibrations.", "lab_check": {"result": "This kind missed most of the marks that were set before it was compared with measurements. Only its levels passed. The figures are HSE06's, mostly for Si, Ge and GaN, and no gate oxide or silicon nitride was checked.", "levels": "Passed in HSE06 and DD-r²SCAN, and missed in the other two. 55 of 57 were found, and missed by 0.13 eV on average (10% of the gap), and by up to 0.67. DD-r²SCAN's missed by 0.13, HISS's by 0.18 and r²SCAN's by 0.28. Differences within a host missed by 0.14 eV, which is 90% of their mean size, though those over 0.2 eV had the right sign in 93% of pairs. The only three in oxides (Ga₂O₃ and ZnO) were all about 0.4 eV too shallow (34 to 71% of their depth). HSE06's gaps of GaN and AlN are 8% too narrow, and the other hybrids' 5 to 16% too wide. Oxides' gaps may be further off.", "relaxation_energies": "Missed. 20 were too large by 0.17 eV on average (53% of the measured mean), as an offset and not a factor, and the other hybrids' were larger still. In GaN about 0.07 eV of that comes from how the measured ones are defined. Changes within a host were good to 28%, and those over 0.1 eV had the right sign in 96% of pairs. Ten phonon energies were 37% too low, largely as they leave out the ions beyond the cell.", "light": "Missed. All 16 energies were too low, by 0.45 eV on average (17%; DD-r²SCAN's missed by 12% and HISS's by 11%) and by up to 1.3 in ZnO, though changes over 0.2 eV within a host all had the right sign. Ten widths in GaN were within 11% on average, but their order was unreliable.", "cross_sections": "Missed badly. 30 of 44 got a value. The 16 that release under three times their relaxation energy were off by a median factor of 10, and by up to 10⁵. The other 14 were off by a median factor of about 6,000, and by up to 10¹⁰ or more, nearly all too low, as were all 7 at attractive centres.", "barriers": "Missed. The cross-sections' own had a value for only 11, which missed by 0.02 eV on average, or as much as their size. Of the 16 classical barriers on the curves, 8 were under 0.1 eV, and the rest were 0.12 to 2.3 eV. So a high barrier or a small cross-section here doesn't show that the real capture is slow."}, "known_error": "A random sample, of 69 levels of 25 defects, was repeated in HSE06 in a cell about twice as large, at one k-point. In gaps over 2 eV the levels moved by 0.3% of the gap on average, the relaxation energies by 1.5% of their mean and the barriers by 5% of theirs. In narrower gaps those were 1.3%, 7% and 27%, the last mostly in a few cases. Cross-sections typically moved under twofold, but at worst by over 10⁵ (in Ge). By the later, fuller set of those repeats, about one in nine distances between the minima, and one in seven Huang–Rhys factors, moved by 10% or more. Searching 26 crossings in all coordinates changed their barriers by about 20% of their mean, and lowered 5 by over 0.1 eV. In a small cell, VASP's HSE06 repeated 172 sums of the two relaxation energies to 0.3% of their mean in the wider gaps, and to 0.5% in the narrower. In one more it ended in another electronic state, and was 55% higher. A barrier that rests on an extended curve is rough. Searching 61 defects again, with three times the random moves, found a lower state at 7 of their 183 stable charges (4%).", "definitions": "Q is the mass-weighted distance along the straight line from the higher charge's minimum (x = 0) to the lower's (x = 1). A charge's relaxation energy is its energy at the other's structure above its own minimum. Its phonon energy is from the cell's curvature along Q about that minimum, and its Huang–Rhys factor counts the phonons in its relaxation. A barrier on the curves is the least classical energy at which the two states meet, with the carrier at its band's edge. Tunnelling or a crossing off the line can make a real activation energy far lower, and a repulsive centre's field adds to it. Marcus's is (released − λ)²/4λ, for the mean relaxation energy λ, where the two are within twofold. A capture is inverted if it releases more than the final charge's relaxation energy. Light's energies are vertical ones, between the level and that band's edge. They're given where they lie in the gap and both charges keep the carrier on the defect, and don't show that it glows. A width is at half height, for a Gaussian. It takes one vibration along the line for all those in the cell, and so is narrower than they would give wherever soft and stiff ones both take part. A cross-section is for direct capture by many phonons alone, into one final structure, and is the coefficient over √(3kT/m), with the density-of-states mass. It leaves out capture through excited or hydrogen-like states, other vibrations, Auger capture and light, so a real one can be far larger. The carrier is taken to be in its band, though many oxides trap holes by themselves. A host's atom between the sites, with an empty site beside it, has sometimes just swung aside by about 1 Å, with its bonds whole. A small v is a vacancy.", "notes_with_values_in_HSE06_unless_they_name_another_method": ["Some of these results are doubtful; see the notes after them."], "band_gap_eV": {"HSE06": 5.71, "DD-r²SCAN": 6.71, "HISS": 6.65, "r²SCAN": 4.44}, "level_above_valence_band_eV": {"HSE06": 0.6, "DD-r²SCAN": 1.16, "HISS": 1.12}, "distance_between_the_minima_u½Å": {"HSE06": 2.12, "DD-r²SCAN": 2.19, "HISS": 2.25}, "longest_move_of_an_atom_Å": {"HSE06": 0.22, "DD-r²SCAN": 0.22, "HISS": 0.22}, "part_of_each_relaxation_energy_from_ions_beyond_the_cell_eV": 0.29, "states": [{"charge": 0, "net_spin_μB": 1, "structure_in_HSE06": "One Mg lies on a 6-fold site of Sc, with 6 O at 2.07 to 2.22 Å.", "relaxation_is_a_rough_one_from_an_extended_curve_in": "HSE06, DD-r²SCAN and HISS", "relaxation_energy_eV": {"HSE06": 1.1, "DD-r²SCAN": 1.18, "HISS": 1.39}, "phonon_energy_meV": {"HSE06": 40, "DD-r²SCAN": 42, "HISS": 43}, "Huang_Rhys_factor": {"HSE06": 24.0, "DD-r²SCAN": 25.0, "HISS": 29.0}}, {"charge": -1, "net_spin_μB": 0, "structure_in_HSE06": "One Mg lies on a 6-fold site of Sc, with 6 O at 2.14 Å.", "relaxation_energy_eV": {"HSE06": 1.44, "DD-r²SCAN": 1.55, "HISS": 1.64}, "phonon_energy_meV": {"HSE06": 51, "DD-r²SCAN": 51, "HISS": 52}, "Huang_Rhys_factor": {"HSE06": 26.0, "DD-r²SCAN": 28.0, "HISS": 29.0}}], "electron_capture": {"reaction": "Mg_Sc(0) + e⁻ → Mg_Sc(-1)", "centre": "neutral", "energy_released_eV": {"HSE06": 5.11, "DD-r²SCAN": 5.55, "HISS": 5.53}, "barrier_on_the_curves_eV": {"DD-r²SCAN": "over 2.5", "HISS": "over 2.5"}, "Marcus's_barrier_eV": {"HSE06": "over 2.5", "DD-r²SCAN": "over 2.5", "HISS": "over 2.5"}, "emitted_light_eV": {"HSE06": 3.67, "DD-r²SCAN": 4.01, "HISS": 3.89}, "its_width_at_0_K_eV": {"HSE06": 0.67, "DD-r²SCAN": 0.68, "HISS": 0.69}, "doubts_on_the_cross_section": "In HSE06 the capture releases over three times its relaxation energy, where one vibration gives far too little, and other routes usually take over.", "direct_multiphonon_cross_section_at_300_K_cm²": {"HSE06": "under 1e-24", "DD-r²SCAN": "under 1e-24", "HISS": "under 1e-24"}, "in_HSE06": {"coupling_eV_per_u½Å": 0.0085, "coupling_taken_at": "Mg_Sc(0)", "Sommerfeld_factor_at_300_K": 1.0}}, "hole_capture": {"reaction": "Mg_Sc(-1) + h⁺ → Mg_Sc(0)", "centre": "attractive", "energy_released_eV": {"HSE06": 0.6, "DD-r²SCAN": 1.16, "HISS": 1.12}, "barrier_rests_on_an_extended_curve_in": "HSE06, DD-r²SCAN and HISS", "barrier_on_the_curves_eV": {"HSE06": 0.06, "DD-r²SCAN": 0.0, "HISS": 0.02}, "Marcus's_barrier_eV": {"HSE06": 0.09, "DD-r²SCAN": 0.01, "HISS": 0.03}, "absorbed_light_that_frees_the_carrier_eV": {"HSE06": 2.04, "DD-r²SCAN": 2.71, "HISS": 2.77}, "doubts_on_the_cross_section": "A value over 6.2e-15 cm² passes what s-wave scattering allows at 300 K, so it only shows that the capture is very fast.", "direct_multiphonon_cross_section_at_300_K_cm²": {"HSE06": 4e-14, "DD-r²SCAN": 3.9e-13, "HISS": 2.2e-13}, "its_range_among_the_hybrids_in_decades": 1.0, "in_HSE06": {"coupling_eV_per_u½Å": 0.031, "coupling_taken_at": "Mg_Sc(0)", "Sommerfeld_factor_at_300_K": 13.0, "coefficient_at_300_K_cm³_per_s": 1.8e-07, "cross_section_cm²": {"150 K": 5.8e-14, "450 K": 3.5e-14}, "its_activation_energy_near_300_K_eV": -0.01}}, "agreement_between_methods": {"the_level_lies": {"in the gap's lower half": "HSE06, DD-r²SCAN and HISS"}, "the_lower_barrier_on_the_curves_is": {"the hole's": "HSE06, DD-r²SCAN and HISS"}, "the_electron's_capture_is": {"inverted": "HSE06, DD-r²SCAN and HISS"}, "the_hole's_capture_is": {"not inverted": "HSE06, DD-r²SCAN and HISS"}, "range_of_λ_among_the_hybrids_as_percent_of_its_mean": 18}, "atoms_in_HSE06": {"orbital_that_takes_the_carrier": "By Löwdin's projections at x = 0.5 and one k-point, which can make like atoms differ, it has 54% on O6 (mostly p), 10% on O7 (mostly p), 6% on O8 (mostly p) and 6% on O9 (mostly p), and 6% on the half of the atoms that is furthest from the defect.", "bonds_and_near_distances_that_change_most_Å_from_0_to_-1": ["Sc2–O6 2.486 → 2.120", "Sc2–O11 1.993 → 2.114", "Sc1–O6 2.186 → 2.077", "Sc3–O12 2.087 → 2.183", "Sc1–O10 2.071 → 2.149", "Sc4–O7 2.223 → 2.146"], "columns": "atom | place at x = 0, in Å from the defect's middle | move to x = 1, in Å | moments at x = 0 and 1, in μB | Bader charges likewise", "nearest_atoms": ["Mg1 | 0.00 0.00 0.00 | 0.05 0.06 0.02 | 0.01 0.00 | 1.76 1.76", "O1 | -1.36 -1.25 -0.94 | 0.01 0.01 0.00 | 0.00 0.00 | -1.47 -1.46", "O2 | 1.34 -0.90 -1.37 | 0.01 0.01 -0.01 | 0.01 0.00 | -1.46 -1.46", "O3 | -1.20 1.03 1.42 | -0.06 -0.02 0.00 | 0.02 0.00 | -1.46 -1.46", "O4 | -0.90 1.46 -1.28 | -0.01 0.01 -0.01 | 0.00 0.00 | -1.46 -1.46", "O5 | 1.01 -1.34 1.34 | -0.01 0.00 -0.01 | 0.01 0.00 | -1.46 -1.46", "O6 | 1.60 1.27 0.86 | -0.16 0.10 0.12 | 0.72 0.00 | -0.96 -1.46", "Sc1 | 2.18 -0.03 2.52 | -0.05 0.09 -0.07 | 0.00 0.00 | 2.14 2.14", "Sc2 | -0.05 2.57 2.18 | 0.10 -0.08 -0.08 | 0.01 0.00 | 2.12 2.14", "O7 | 3.52 1.35 -0.88 | 0.06 0.00 -0.05 | 0.10 0.00 | -1.38 -1.43", "Sc3 | 2.54 2.96 -0.01 | -0.06 -0.10 0.04 | -0.01 0.00 | 2.13 2.14", "O8 | 1.00 1.43 3.56 | -0.02 0.01 0.10 | 0.05 0.00 | -1.42 -1.43", "O9 | 1.33 3.95 1.42 | 0.01 0.10 -0.01 | 0.04 0.00 | -1.42 -1.43", "O10 | 1.43 -1.24 4.03 | 0.00 0.01 -0.01 | 0.00 0.00 | -1.43 -1.43", "O11 | -0.91 3.59 3.66 | 0.02 0.00 -0.01 | 0.01 0.00 | -1.42 -1.43", "O12 | 3.68 4.05 -1.38 | -0.01 -0.01 0.01 | 0.00 0.00 | -1.43 -1.43", "Sc4 | 4.97 2.52 -2.09 | -0.01 -0.01 0.01 | 0.00 0.00 | 2.14 2.14"]}, "curves_in_HSE06": {"columns": "x | Q in u½Å | the cell's energy in eV above its own minimum, of Mg_Sc(0) | of Mg_Sc(-1). Brackets mark a point that the curve leaves out, as one charge's electrons are changing their state there or before it, and a dash one that wasn't obtained.", "points": ["-1.66 | -3.51 | 2.609 | 7.160", "-1.23 | -2.61 | 1.407 | 5.152", "-0.82 | -1.74 | 0.609 | 3.519", "-0.42 | -0.89 | 0.157 | 2.222", "0.00 | 0.00 | 0.000 | 1.151", "0.25 | 0.53 | 0.051 | 0.670", "0.50 | 1.06 | 0.188 | 0.309", "0.75 | 1.59 | (0.364) | 0.081", "1.00 | 2.12 | (0.437) | 0.000", "1.33 | 2.82 | (0.599) | 0.164", "1.63 | 3.44 | (1.054) | 0.633", "1.90 | 4.03 | (1.845) | 1.441", "2.17 | 4.59 | (3.038) | 2.651"]}, "host_crystal": {"primitive_cell_Å": ["4.9169 4.9169 4.9169", "4.9169 -4.9169 -4.9169", "-4.9169 4.9169 -4.9169"], "supercell_matrix": [[1, 2, 1], [-2, -1, -1], [-1, 0, 1]], "nearest_image_Å": 13.9, "means_over_directions_in_r²SCAN": {"optical_permittivity": 4.26, "static_permittivity": 15.6, "mean_longitudinal_optical_phonon_meV": 87}, "masses_of_one_band_and_valley_in_HSE06": {"electron": {"density_of_states": 1.1, "harmonic_mean": 1.1}, "hole": {"density_of_states": 6.8, "harmonic_mean": 1.6}}}, "notes_on_the_results": {"notes_with_values_in_HSE06_unless_they_name_another_method": ["This Mg_Sc(0) lies 0.11 eV above the lowest that was found at that charge, which lies on site 2 of Sc's 2 kinds (6 O at a mean 2.12 Å in the crystal). The level between the two charges' lowest states, which needs a change of site, is at 0.71 eV from the valence band's edge.", "The search for starts, in HSE06 or r²SCAN, met a state well under its own lowest Mg_Sc(0), at this charge or another, in which the host had rearranged further or another defect had formed. That state wasn't taken as a start.", "In r²SCAN a carrier spread over the cell on relaxing, so there are no values.", "With no defect, this host traps two holes in HSE06 as an O–O bond, and this level is little deeper than that, if at all. "]}, "run_times": ["HSE06 relaxation and search for lower electronic states in our DFT code, 4 runs (160 atoms): 25 to 64 s each on one H100.", "HSE06 in our DFT code: both charges' relaxations, the points of both curves, and the searches for lower electronic states (160 atoms): 235 s on one H100.", "HSE06 relaxation of the perfect supercell, and band edges in the primitive cell, in our DFT code (160 atoms): 14 s on one H100.", "HSE06 electron–phonon couplings with the band edges in our DFT code (160 atoms): 117 s on one H100.", "DD-r²SCAN in our DFT code: both charges' relaxations, the points of both curves, and the searches for lower electronic states (160 atoms): 317 s on one H100.", "DD-r²SCAN relaxation of the perfect supercell, and band edges in the primitive cell, in our DFT code (160 atoms): 17 s on one H100.", "HISS in our DFT code: both charges' relaxations, the points of both curves, and the searches for lower electronic states (160 atoms): 394 s on one H100.", "HISS relaxation of the perfect supercell, and band edges in the primitive cell, in our DFT code (160 atoms): 27 s on one H100.", "r²SCAN in our DFT code: both charges' relaxations, the points of both curves, and the searches for lower electronic states (160 atoms): 1,164 s on 32 vCPUs (AMD EPYC 9755).", "r²SCAN relaxation of the perfect supercell, and band edges in the primitive cell, in our DFT code (160 atoms): 42 s on 32 vCPUs (AMD EPYC)."]}